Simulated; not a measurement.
{"formula": "CsK2TlBr6", "space_group": "R3", "property": "electric field gradients and quadrupole couplings", "method": {"name": "r²SCAN+rVV10", "program": "dft", "known_error": "In our tests on 74 crystals, 83 quadrupole couplings of various elements lay typically 10% from the measured ones, and within 25% four times in five, though small ones can be far off."}, "notes": ["The gradients are for atoms at rest. Vzz is the tensor's principal value of largest size. A coupling is the size of eQVzz/h, for the isotope's tabulated quadrupole moment Q (Stone, IAEA, INDC(NDS)-0833, 2021). A site's number counts its element's sites in the structure's order.", "Spin–orbit coupling is left out, which can move the gradients at and beside Tl. In our tests it moved some heavy elements' by next to nothing, and Bi's in Bi₂Se₃ by over half.", "We haven't compared a gradient at Tl with measurement, so the known error doesn't cover it.", "The remaining notes are on the crystal's structure and ground state.", "The gap of a halide in r²SCAN+rVV10 is typically 25 to 35% too narrow, by our tests."], "values": {"sites": {"Cs": {"Vzz_1e21_V_per_m2": 4.69, "asymmetry": 0.0, "isotope": "133Cs", "quadrupole_coupling_size_MHz": 0.389, "highest_NQR_line_MHz": 0.083}, "K1": {"Vzz_1e21_V_per_m2": 1.24, "asymmetry": 0.0, "isotope": "39K", "quadrupole_coupling_size_MHz": 1.81, "highest_NQR_line_MHz": 0.903}, "K2": {"Vzz_1e21_V_per_m2": 0.094, "asymmetry": 0.0, "isotope": "39K", "quadrupole_coupling_size_MHz": 0.137, "highest_NQR_line_MHz": 0.068}, "Tl": {"Vzz_1e21_V_per_m2": -1.45, "asymmetry": 0.0}, "Br1": {"Vzz_1e21_V_per_m2": 30.1, "asymmetry": 0.14, "Vzz_axis": "towards a neighbouring Tl", "isotope": "79Br", "quadrupole_coupling_size_MHz": 225, "highest_NQR_line_MHz": 113}, "Br2": {"Vzz_1e21_V_per_m2": 27.0, "asymmetry": 0.12, "Vzz_axis": "towards a neighbouring Tl", "isotope": "79Br", "quadrupole_coupling_size_MHz": 201, "highest_NQR_line_MHz": 101}}}, "structure": {"cell": {"a": 8.107, "c": 20.812}, "sites": [["Cs", "3a", 0, 0, 0], ["K", "3a", 0, 0, 0.2009], ["K", "3a", 0, 0, 0.7248], ["Tl", "3a", 0, 0, 0.522], ["Br", "9b", 0.0597, 0.3733, 0.1144], ["Br", "9b", 0.0831, 0.7012, 0.2716]], "relaxed_in": "r²SCAN+rVV10", "starting_structure": "a calculated one from the Alexandria database"}, "ground_state": {"method": "r²SCAN+rVV10", "program": "dft", "energy_above_hull_meV_per_atom": 67, "magnetic_order": "none"}, "notes_on_the_results": {"notes": ["By Löwdin's projections, Br1's p orbital along the axis of Vzz holds 1.63 electrons, and the two across it 1.93 each on average; Br2's p orbital along the axis of Vzz holds 1.64 electrons, and the two across it 1.91 each on average. These counts move charge from anions to cations, so they compare only between sites with like neighbours, and to about 0.03 electron. In our tests such counts followed large changes of a gradient, but not always those of about 10%."]}, "run_times": {"this_property": ["r²SCAN+rVV10 single point with electric field gradients (10 atoms, 100 k-points): 32 s on 4 vCPUs (Intel Xeon).", "r²SCAN+rVV10 single point (10 atoms, 100 k-points): 38 s on 4 vCPUs (Intel Xeon).", "Together these used 4.7 vCPU-minutes."]}}